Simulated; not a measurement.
{"formula": "Ho2Pd2Pb", "space_group": "P4/mbm", "property": "electron–phonon coupling and superconductivity", "method": {"name": "Harmonic phonons and their coupling to the electrons by linear response in r²SCAN, without spin–orbit coupling, and then the isotropic Eliashberg equations, with an assumed μ* of 0.13, the conventional value (arXiv:cond-mat/9604124), which we take at the phonons' root mean square energy", "program": "our DFT code", "known_error": "In our tests on 39 superconductors it gave 0.3 to 5.5 times the measured transition temperature, and typically 1.3 times, on 20 its λ was typically 1.5 times the value inferred from experiment, and a few metals that hardly superconduct, or don't, got transitions of up to 12 K, but no crystal in those tests has 4f moments."}, "notes": ["The mesh of phonons stands for a supercell 11 Å wide. The electrons' smearing of 0.4 eV, with which the phonons were calculated, can hide a weak charge-density wave. For the sums over the Fermi surface, the phonons and their coupling were interpolated onto a much denser mesh.", "With an eighth of the points on the mesh for the Fermi surface, λ comes out within 1%, and the transition within 0.1 K. The full mesh's density of states is within 3% of the converged one. The phonons' own mesh wasn't refined. At q = (0, 0, 0.5), q = (0.5, 0, 0), q = (0.5, 0, 0.5) and q = (0.5, 0.5, 0) in the reciprocal axes of the cell that is given, where a distortion would double the primitive cell, the phonons are merely interpolated, so an instability there could be missed.", "A transition temperature of zero means that none was found down to 0.1 K.", "Our own script gets the gap at 0 K, which is Δ and not 2Δ, from the isotropic transition by Mitrović's fit, the coherence length from that gap, and the penetration depth from λ and the plasma energy, as means over directions for a crystal without defects.", "The remaining notes are on the crystal's structure and ground state.", "Ho is calculated as trivalent, with its 4f electrons held in the core, so their moment and levels are left out. Its PAW file is pslibrary's, regenerated with an added f projector that was set by agreement with VASP.", "The ground state's values with spin–orbit coupling are our DFT code's without it, plus the changes that VASP finds in r²SCAN, since our DFT code can't add it with our PAW files that hold 4f electrons in the core."], "caution": "Some of these results are doubtful; see the notes after them.", "values": {"electron_phonon_coupling_lambda": 0.4, "lambda_by_the_element_that_moves": {"Ho": 0.17, "Pd": 0.13, "Pb": 0.1}, "three_lowest_branches_share_of_lambda_percent": 21, "most_strongly_coupled_share_of_the_zone_that_gives_half_of_lambda_percent": 44, "superconducting_temperature_without_4f_moments_K": 0.15, "superconducting_temperature_at_other_mu_star_without_4f_moments_K": {"0.10": 0.37, "0.16": 0}, "superconducting_temperature_anisotropic_without_4f_moments_K": 0.21, "superconducting_temperature_by_mcmillans_formula_without_4f_moments_K": 0.18, "superconducting_temperature_by_allen_and_dynes_formula_without_4f_moments_K": 0.18, "superconducting_gap_without_4f_moments_meV": 0.024, "london_penetration_depth_without_4f_moments_nm": 53, "coherence_length_without_4f_moments_nm": 3700, "sommerfeld_coefficient_with_phonon_enhancement_mJ_per_K2_per_mol_of_formula_units": 7.9, "states_of_both_spins_at_fermi_level_per_eV_per_atom": 0.48, "plasma_energy_eV": 4.4, "root_mean_square_fermi_speed_1e6_m_per_s": 0.59, "coupling_weighted_logarithmic_mean_phonon_energy_meV": 8.4, "coupling_weighted_root_mean_square_phonon_energy_meV": 10, "lambda_times_mean_square_phonon_energy_meV2": 40, "phonon_energy_below_which_half_of_lambda_lies_meV": 9.0, "highest_phonon_energy_meV": 21}, "structure": {"cell": {"a": 7.81, "c": 3.59}, "sites": [["Ho", "4g", 0.172, 0.672, 0], ["Pd", "4h", 0.3747, 0.8747, 0.5], ["Pb", "2b", 0, 0, 0.5]], "relaxed_in": "r²SCAN", "starting_structure": "a measured one from the Crystallography Open Database"}, "ground_state": {"method": "r²SCAN", "program": "our DFT code", "energy_above_hull_meV_per_atom": 0, "magnetic_order_without_4f_moments": "none"}, "notes_on_the_results": {"notes": ["The anisotropic transition temperature is from equations that let the gap vary over the Fermi surface, and follow the density of states away from the Fermi level. At a quarter of that temperature, the middle 90% of the states at the Fermi level have gaps of 0.022 to 0.047 meV, a spread of 89% of their mean. With a transition under 1 K, that spread is unsure, and isn't among the values.", "Spin fluctuations are left out, and if they are strong here they would lower the transition, or remove it. The 4f moments of Ho, which would break the pairs and could remove any transition, are left out. Spin–orbit coupling is left out, which may matter with Pb.", "The remaining notes are on the crystal's structure and ground state.", "Learned potentials relaxed some other structures of this formula and put them higher, and DFT didn't calculate them, so one may still be lower."]}, "run_times": {"this_property": ["Our DFT code, r²SCAN single point, 2 runs (10 atoms): 12 s (63 k-points) and 32 s (400 k-points) on 4 vCPUs (Intel Xeon).", "Our DFT code, r²SCAN relaxation (10 atoms, 192 k-points, 2 steps): 10 s on 16 vCPUs (Intel Xeon).", "Our DFT code, r²SCAN DFPT electron–phonon coupling with its ground state, Boltzmann resistivity and Eliashberg equations (10 atoms, 162 k-points, 6-point q-mesh, 3,072-point fine k- and q-mesh): 55 min on 60 vCPUs (Intel Xeon).", "Together these used 55 vCPU-hours."]}}